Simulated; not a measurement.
{"formula": "La5CoAu2N", "space_group": "Cmc2_1", "property": "plasma frequency and Fermi velocity", "method": {"name": "r²SCAN", "program": "The DFT code and BoltzTraP2 26.3.1", "known_error": "In our tests on 28 metals, its plasma frequencies missed the measured ones by 13% in the median and were mostly too high, most of all in the magnets Fe and FeSn, at 1.7 and 2.6 times the measured."}, "notes": ["BoltzTraP2 interpolated the bands from 4134 irreducible k-points. The sums over the Fermi surface are at 300 K, without spin–orbit coupling. The plasma frequency is Drude's, unscreened. All electrons are taken to have one mean free path λ, which isn't calculated. Correlations that make electrons heavier are left out."], "structure": {"cell": {"a": 4.082, "b": 17.867, "c": 13.473}, "sites": [["La", "4a", 0, 0.0032, 0], ["La", "4a", 0, 0.1517, 0.225], ["La", "4a", 0, 0.1864, 0.6014], ["La", "4a", 0, 0.2179, 0.8888], ["La", "4a", 0, 0.4562, 0.2376], ["Co", "4a", 0, 0.2859, 0.2461], ["Au", "4a", 0, 0.367, 0.5363], ["Au", "4a", 0, 0.392, 0.902], ["N", "4a", 0, 0.0547, 0.6505]], "relaxed_in": "r²SCAN", "starting_structure": "a calculated one from the Alexandria database"}, "values": {"plasma_frequency_eV": 1.63, "rms_fermi_velocity_1e5_m_per_s": 2.09, "resistivity_times_mean_free_path_1e-16_ohm_m2": 43.1, "lowest_plasma_frequency_eV": 1.24, "highest_plasma_frequency_eV": 1.8, "resistivity_times_mean_free_path_along_best_axis_1e-16_ohm_m2": 35.9, "resistivity_times_mean_free_path_along_worst_axis_1e-16_ohm_m2": 62.2}, "ground_state": {"method": "r²SCAN", "program": "dft", "energy_above_hull_meV_per_atom": 70, "magnetic_order": "none"}, "notes_on_the_results": {"notes": ["The plasma frequency is 1.80 eV along a, 1.80 along c and 1.24 along b, with a root mean square of 1.63. On their own k-mesh, these sums have 0.64 states per eV and atom at the Fermi level.", "The resistivity times λ is 35.9 × 10⁻¹⁶ Ω m² along a, 39.0 along c and 62.2 along b, with a harmonic mean of 43.1."]}, "run_times": {"this_property": ["r²SCAN single point with band energies, 17 runs (18 atoms, 120 k-points): from 97 s (bands at 88 k-points) to 7.5 min (bands at 736 k-points) on 16 vCPUs (Intel Xeon), summing to 71 min.", "BoltzTraP2, band interpolation and Boltzmann transport, 5 runs (18 atoms): from 2 s (9 bands, 48 irreducible k-points) to 12 s (11 bands, 1,472 irreducible k-points) on 4 vCPUs (AMD EPYC), summing to 24 s.", "BoltzTraP2, band interpolation and Boltzmann transport (18 atoms, 11 bands, 4,134 irreducible k-points): 83 s on 32 vCPUs (AMD EPYC).", "Together these used 20 vCPU-hours."]}}